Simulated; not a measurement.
{"formula": "V5S8", "space_group": "C2/m", "property": "refractive index and optical absorption", "method": {"name": "r²SCAN by independent particles, moved to HSE06's gap, without excitons, local fields, phonons or spin–orbit coupling", "program": "dft", "known_error": "We have no test on magnets, and in our tests on 54 other crystals with direct gaps over 1.2 eV, it missed the refractive index measured below the gap by 3% on average."}, "notes": ["HSE06 can open a false gap in a magnetic chalcogenide, pnictide or intermetallic compound of V, Cr, Fe, Co or Ni that is really a metal, or make a real gap far too wide: in one of our tests three times the measured one.", "The onsets share the error of HSE06's gap. In our tests on 44 magnetic insulators of 3d metals, HSE06 missed the measured gap, mostly an edge of absorption, by 0.7 eV on average, and was usually too wide.", "The remaining notes are on the crystal's structure and ground state.", "r²SCAN can choose the wrong magnetic order, or give one to a crystal that really has none."], "caution": "Some of these results are doubtful; see the notes after them.", "structure": {"cell": {"a": 11.388, "b": 6.846, "c": 8.058, "beta": 134.02}, "sites": [["V", "2a", 0, 0, 0], ["V", "4h", 0, 0.2804, 0.5], ["V", "4i", 0.2778, 0, 0.0352], ["S", "4i", 0.0141, 0, 0.3186], ["S", "4i", 0.4435, 0, 0.6577], ["S", "8j", 0.21, 0.2457, 0.1675]], "relaxed_in": "r²SCAN", "starting_structure": "a calculated one from the Materials Project"}, "values": {"refractive_index_at_long_wavelengths": 3.76, "electronic_permittivity": 14.1, "refractive_index_at_589_nm": 3.65, "refractive_index_at_589_nm_by_polarisation": {"nearly perpendicular to the bc plane": 3.11, "at 25° from c": 4.02, "at 24° from b": 3.87}, "birefringence_at_long_wavelengths": 0.646, "birefringence_at_589_nm": 0.903, "abbe_number": null, "onset_of_direct_absorption_at_1_per_μm_eV": 1.14, "onset_above_band_gap_eV": 0.07, "onset_of_direct_absorption_at_10_per_μm_eV": 1.23, "direct_absorption_at_589_nm_per_μm": 42, "efficiency_of_an_ideal_solar_cell_0.5_μm_thick_by_direct_absorption_percent": 30.5}, "ground_state": {"method": "r²SCAN", "program": "dft", "energy_above_hull_meV_per_atom": 0, "magnetic_order": "antiferromagnetic"}, "notes_on_the_results": {"notes": ["Every transition is moved up by 0.90 eV, which makes the least direct gap 1.14 eV, as in HSE06. The band gap in HSE06 is 1.07 eV, and without phonons nothing is absorbed between the two.", "The transition across r²SCAN's least direct gap is weak: its Kane energy 2|p|²/m is 0.03 eV, as a mean over polarisations. The first transition at that point whose mean Kane energy is 1 eV or more lies 2.54 eV higher. But absorption is strong just above that gap, so the transition across the least direct gap doesn't describe the edge.", "The polarisations' onsets lie close together: their spread, from where one reaches 1 per μm to where all do, is 0.06 eV.", "Up to 8 eV, the mean ε₂, smoothed, has peaks of 14 at 2.0 eV and 10 at 4.8 eV.", "Light of 589 nm lies above the direct gap, so the index there is the real part of a complex one, which we haven't tested and which can change fast with the wavelength. The mean index doesn't rise from 656 nm to 486, where it is 4.10 and 2.87, so it has no Abbe number.", "Sunlight (AM1.5G) offers 45.0 mA/cm² above the band gap of 1.07 eV, of which a film 500 nm thick on a mirror, with no reflection at its front, absorbs 42.7. With only the radiative loss of a perfect absorber with that gap, a film's efficiency would be 30.5%. That is as uncertain as the absorption near the edge.", "The shift exceeds the gap that it corrects, so the strength of the absorption near the edge is uncertain. Where that absorption is strong, the index is uncertain too, even at long wavelengths. In a magnet one shift for all transitions is crude, and those within an ion's own shell, which colour many such crystals, are missing. Its magnetic order, with its orbitals, has less symmetry than the given structure, and so adds to any difference between polarisations. Domains, or warmth, would average that part out.", "The remaining notes are on the crystal's structure and ground state.", "Only estimates put some other structures of this formula higher, so one may still be lower. They rest partly on a stored DFT result in the DFT code's r²SCAN+rVV10, shifted by a fit to the scale of the DFT code's r²SCAN, and partly on a structure that a learned potential relaxed, and DFT didn't.", "In its magnetic order, a distortion strains the crystal by up to 0.9% and shifts atoms by up to 0.07 Å, which is averaged out in the structure that is given.", "Calculated moments can open a gap as narrow as this crystal's in one that is really a metal, as r²SCAN's do in TaSe₂, though a real gap may also be wider."]}, "run_times": {"this_property": ["HSE06 single point with band energies (26 atoms, 18 k-points, bands at 3 k-points, spin-polarised): 13 min on 16 vCPUs (Intel Xeon).", "r²SCAN single point with independent-particle optics, 2 runs (26 atoms, 90 k-points, spin-polarised): 62 s (1 k-point for the optics, 81 empty bands) and 1.8 h (141 empty bands) on 16 vCPUs (Intel Xeon).", "Together these used 33 vCPU-hours."]}}